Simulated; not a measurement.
{"formula": "In3AsSe3", "space_group": "Cm", "property": "point defect", "of": {"defect": "Cl on Se's site", "site": ["Se", "2a", 0.1847, 0, 0.0887]}, "method": {"name": "r²SCAN+rVV10 supercell at one k-point, searched from several starting structures in PBEsol, corrected for its size, and set against HSE06's band edges", "program": "VASP 6.6.1, with our DFT code for the band edges and the permittivity, and pydefect 0.10.1 for the correction", "known_error": "Twenty donors' levels were 0.15 eV from measured ones on average, but the seven deeper than 0.1 eV were 0.4 off and the worst 1.4; formation energies were 0.5 eV off for Schottky and Frenkel pairs, nearly all in halides, and a like calculation of neutral oxygen vacancies was 0.8 eV off."}, "notes": ["Only the nearest neighbours are listed, so longer bonds may be left out."], "caution": "Some of these results are doubtful; see the notes after them.", "values": {"host_band_gap_eV": 0.91, "stable_charges": [1, 0], "transition_levels": [{"charges": "+1/0", "above_valence_band_eV": 0.89, "below_conduction_band_eV": 0.01, "kind": "shallow donor"}], "formation_energy_with_fermi_level_at_valence_band_top_eV": {"+1": -0.36, "0": 0.53, "-1": 1.69}, "formation_energy_with_fermi_level_in_mid_gap_eV": 0.09, "growth_for_these_energies": {"favours_the_defect": "most", "chemical_potentials_from_elements_at_0_K_eV": {"Cl": -1.82, "Se": -0.75}, "in_equilibrium_with": ["the phases into which the crystal would decompose, in its place", "solid In₂Se₃ (structure by analogy)", "solid InSe from the Materials Project", "solid InSeCl from Alexandria"]}}, "structure": {"cell": {"a": 13.842, "b": 4.151, "c": 7.222, "beta": 100.05}, "sites": [["In", "2a", 0, 0, 0], ["In", "2a", 0.2285, 0, 0.7639], ["In", "2a", 0.488, 0, 0.4961], ["As", "2a", 0.4215, 0, 0.8107], ["Se", "2a", 0.1847, 0, 0.0887], ["Se", "2a", 0.6791, 0, 0.5337], ["Se", "2a", 0.9121, 0, 0.2988]], "relaxed_in": "r²SCAN+rVV10", "starting_structure": "a calculated one from the Materials Project"}, "ground_state": {"method": "r²SCAN+rVV10", "program": "our DFT code", "energy_above_hull_meV_per_atom": 18, "magnetic_order": "none"}, "notes_on_the_results": {"notes": ["Charges from +3 to −1 were calculated, in a supercell of 56 atoms whose images lie 11.0 Å apart. There, at one mean-value k-point, away from Γ, VASP relaxed 20 defect structures with PBEsol, and then, with r²SCAN+rVV10, the best at each charge that the defect held. A relaxation stops, often at its first step in the second functional, once it is predicted to gain under 4 meV more in the first or 8 meV in the second, and that gain is counted. One that runs out of steps may have up to 50 meV left. The size correction (after Kumagai and Oba) uses a static permittivity of 10.1 to 16.7 by axis, from our DFT code's perturbation theory with r²SCAN. That functional gives this crystal a direct gap of only 0.50 eV, so the permittivity is a rough one, from a coarse k-mesh that avoids the points of high symmetry. Of three sites it is on the one that is lowest at a charge of +1, by 0.69 and 0.71 eV in PBEsol. Its other charges were started only there, and on another site its levels may differ.", "Aligned by the mean electrostatic potential, HSE06's valence-band top lies 0.29 eV below r²SCAN+rVV10's, and its conduction-band bottom 0.19 eV above r²SCAN+rVV10's, whose gap is 0.43 eV with the supercell's settings. Unless it is said below, a deep level stays put while those edges move, so its depth changes by that edge's shift.", "The level (+1/0) is shallow: no deeper state of its electron was found by a search that began in PBEsol, and a hydrogen-like model with a calculated band mass of 0.12 free-electron masses binds it by roughly 0.011 eV. No negative state was found to be stable in the gap (though the crossing (+1/−1) lies only 0.12 eV inside the conduction band).", "At a charge of +1, it has 2 In at 2.54 Å, where Se had 2 In at 2.52 Å, and lies 0.5 Å off the site.", "At a charge of −1 it or the atoms near it can rearrange, but the best such structure that was found misses being stable by 0.26 eV where it comes nearest: it has 1 In at 2.51 Å, where Se had 2 In at 2.52 Å (of which 1 In is now 3.46 Å away), and lies 1.0 Å off the site, and one In atom has moved 0.8 Å towards the defect's site.", "These energies put the crystal 18 meV per atom above its competing phases of other formulas, which is within the functional's error, so it is taken as level with them, which narrows the chemical potentials' range or fixes them.", "These numbers aren't settled, and are only for information. With the Fermi level at the valence-band top, the formation energy came out at 0.80 eV at a charge of +3.", "Cl₂ is taken as no richer than at 1000 K and 1 bar, and all else is at 0 K. With the Fermi level less than 0.36 eV above the valence-band top its energy is below zero, so it would form until it had pushed the Fermi level back.", "The remaining notes are on the crystal's structure and ground state.", "In r²SCAN+rVV10, a gap as narrow as this crystal's is often half the real one, or less."]}, "run_times": {"this_property": ["Our DFT code, r²SCAN single point, 2 runs (7 atoms): 6 s (48 k-points) and 22 s (200 k-points) on 4 vCPUs (Intel Xeon).", "Our DFT code, r²SCAN single point with band energies, 3 runs (7 atoms): from 18 s (120 k-points, bands at 16 k-points) to 27 s (120 k-points, bands at 194 k-points) on 4 vCPUs, summing to 69 s.", "Our DFT code, HSE06 single point with band energies (7 atoms, 80 k-points, bands at 1 k-point): 2.5 min on 16 vCPUs (AMD EPYC).", "Our DFT code, r²SCAN DFPT permittivity and Born charges with their ground state (7 atoms, 48 k-points): 6.0 min on 4 vCPUs (Intel Xeon Platinum 8488C).", "Our DFT code, r²SCAN DFPT Γ-point phonons with their ground state (7 atoms, 48 k-points): 37 min on 4 vCPUs (Intel Xeon).", "pydefect, finite-size charge corrections, 23 runs: 2 to 4 s each on 4 vCPUs (AMD EPYC), summing to 52 s.", "Its runs, timed or not, include those on the perfect crystal, and any on an element, but not those behind its hull of competing phases."]}}